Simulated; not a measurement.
{"formula": "Li4(OH)3Cl", "space_group": "P2_1/m", "property": "refractive index and optical absorption", "method": {"name": "r²SCAN by independent particles, moved to HSE06's gap, without excitons, local fields, phonons or spin–orbit coupling", "program": "dft", "known_error": "In our tests on 54 crystals with direct gaps over 1.2 eV, it missed the refractive index measured below the gap by 3% on average, while Abbe numbers were about a quarter too high, and absorption near the edge was often only half the measured."}, "notes": ["The onsets share the error of HSE06's gap. In our tests on 19 crystals other than halides to which it gave over 6 eV, HSE06 missed the measured gap, mostly an edge of absorption, by 0.65 eV on average, and was usually too narrow.", "The remaining notes are on the crystal's structure and ground state.", "The gap in r²SCAN is typically 20 to 30% too narrow, by our tests."], "structure": {"cell": {"a": 5.345, "b": 7.337, "c": 6.174, "beta": 93.32}, "sites": [["Li", "2e", 0.0692, 0.25, 0.4191], ["Li", "2e", 0.3935, 0.25, 0.1693], ["Li", "4f", 0.3516, 0.516, 0.6439], ["O", "2e", 0.7511, 0.25, 0.2479], ["O", "4f", 0.2863, 0.0497, 0.3446], ["H", "2e", 0.8367, 0.25, 0.1146], ["H", "4f", 0.1872, 0.5384, 0.2623], ["Cl", "2e", 0.1732, 0.25, 0.8212]], "relaxed_in": "r²SCAN", "starting_structure": "a calculated one from the Materials Project"}, "values": {"refractive_index_at_long_wavelengths": 1.49, "electronic_permittivity": 2.23, "refractive_index_at_589_nm": 1.5, "refractive_index_at_589_nm_by_polarisation": {"along b": 1.5, "at 41° from a": 1.5, "at 37° from c": 1.51}, "birefringence_at_long_wavelengths": 0.01, "birefringence_at_589_nm": 0.01, "abbe_number": 59, "onset_of_direct_absorption_at_1_per_μm_eV": 6.59, "onset_above_band_gap_eV": 0.08, "onset_of_direct_absorption_at_10_per_μm_eV": 7.68, "direct_absorption_at_589_nm_per_μm": 0, "efficiency_of_an_ideal_solar_cell_0.5_μm_thick_by_direct_absorption_percent": 0.0}, "ground_state": {"method": "r²SCAN", "program": "dft", "energy_above_hull_meV_per_atom": 0, "magnetic_order": "none"}, "notes_on_the_results": {"notes": ["Every transition is moved up by 1.13 eV, which makes the least direct gap 6.51 eV, as in HSE06. That is also its band gap.", "The transition across r²SCAN's least direct gap, at Γ, is weak: its Kane energy 2|p|²/m is 0.87 eV, as a mean over polarisations. The first transition at that point whose mean Kane energy is 1 eV or more lies 0.11 eV higher.", "Some polarisation reaches 1 per μm at 6.52 eV, and at 6.91 eV all of them do, a spread of 0.39 eV.", "Up to 14 eV, the mean ε₂, smoothed, has peaks of 2.6 at 11.7 eV and 2.6 at 13.2 eV."]}, "run_times": {"this_property": ["HSE06 single point (22 atoms, 24 k-points): 26 s on 16 vCPUs (AMD EPYC).", "r²SCAN single point with independent-particle optics, 2 runs (22 atoms, 72 k-points): 9 s (1 k-point for the optics, 38 empty bands) and 3.0 min (57 empty bands) on 4 vCPUs (AMD EPYC).", "Together these used 19 vCPU-minutes."]}}